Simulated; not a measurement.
{"formula": "ScZrAu2Zn2", "space_group": "P-3m1", "property": "magnetic ground state among collinear orders", "method": {"name": "r²SCAN", "program": "dft", "known_error": "On metals with no moment on V to Ni or in an f shell in our tests, it told rightly whether a magnet has a net moment or is an antiferromagnet in 4 of 7, gave moments to 7 of 18 that have no magnetic order, and made weak magnets' moments several times too large. Its competing phases and elements may have used any of our builds. Put on one zero, their energies agreed within 0.13 meV per atom in nine of ten, but about one magnetic run in fifty ended in another state."}, "notes": ["The moments are spins alone, and a site's is that within a sphere whose radius is about 0.4 of its atom's shortest bond.", "The values with spin–orbit coupling rest on a further run, with no atom moved and the spins started along c. All the others leave it out.", "The polarisation is averaged over about 0.1 eV."], "caution": "Some of these results are doubtful; see the notes after them.", "structure": {"cell": {"a": 4.499, "c": 6.066}, "sites": [["Sc", "1a", 0, 0, 0], ["Zr", "1b", 0, 0, 0.5], ["Au", "2d", "1/3", "2/3", 0.2529], ["Zn", "2d", "1/3", "2/3", 0.7489]], "relaxed_in": "r²SCAN", "starting_structure": "a calculated one from the Alexandria database"}, "values": {"magnetic_order": "ferromagnetic", "kind_of_order_is_decided_in_this_method": false, "net_moment_μB_per_formula_unit": 0.84, "magnetisation_T": 0.093, "site_moments_μB": {"Sc": 0.2, "Zr": 0.35}, "spin_polarisation_at_fermi_level_percent": 27, "with_spin_orbit": {"sizes_of_spin_moments_μB": {"Sc": 0.2, "Zr": 0.35}, "net_spin_moment_μB_per_formula_unit": 0.82}, "without_it_on_the_same_k_points": {"sizes_of_spin_moments_μB": {"Sc": 0.2, "Zr": 0.36}, "net_spin_moment_μB_per_formula_unit": 0.86}, "list_of_orders": [{"order": "parallel spins", "energy_meV_per_magnetic_atom": 0}, {"order": "spins opposed in 2/3 of the Sc–Sc pairs at 4.50 Å, 2/3 of the Zr–Zr pairs at 4.50 Å and none at 6.07 Å", "energy_meV_per_magnetic_atom": 4.6}, {"order": "spins opposed in none of the Zr–Zr pairs at 4.50 Å and all at 6.07 Å (no moment on Sc)", "energy_meV_per_magnetic_atom": 6.5}]}, "ground_state": {"method": "r²SCAN", "program": "dft", "energy_above_hull_meV_per_atom": 38}, "notes_on_the_results": {"notes": ["By their coarse meshes of k-points, the list's energies can be several meV off.", "The magnetic order is undecided, since the lowest states are too close to rank with confidence. One of them has opposed spins and no net moment, and the values are for another. DFT often gives a metal weak moments that the real one lacks, so this one's may not be real.", "This is the lowest state found from seven collinear starts. The list's distances and energies, per Sc or Zr atom, are from rougher runs with fewer k-points, on the structure relaxed from parallel spins. With the two compared states relaxed and with the full k-points, the best other state lies 2.5 meV per Sc or Zr atom higher. The list leaves out further states, from +8.0 up."]}}